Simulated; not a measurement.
{"series": "Knocking an atom off a bare surface, along the normal (class: oxide)", "what_changes": "the material, its face and the atom", "about": "These values are gathered from the members' own records, and the series may have further members that aren't given here. A pair of members is compared in the methods that have both. The methods disagree on it if two put it in opposite orders, each by more than any stated margin, and it's otherwise too close to tell if one is within that margin. Signs are counted likewise. A percentage is null where the mean size is within the margin. Agreement between methods doesn't show that they're right.", "quantities": [{"quantity": "the least kick that takes it off, in eV", "methods_and_checks": ["Molecular dynamics in r²SCAN in VASP, on few k-points, with each threshold found to within 3%. Where surfaces are compared, each has one site, chosen for its few bonds to the host, and beside a foreign atom if any is. It needn't be the easiest site. A group's atoms all get the same velocity, and the threshold for a recoil of just one of them could be quite different. A sample was searched again in other functionals. Three thresholds in r²SCAN were checked against electron-beam damage. A threshold's largest part is the energy to free an atom, which was checked by 24 elements' cohesive energies, without zero-point or spin–orbit terms. In r²SCAN those are a mean of 0.36 eV (6%) off, and the differences between elements 0.51 eV (25%), of which 94% have the right sign. The three thresholds meet the marks that were set beforehand, and those differences miss theirs, of 20%. Neither check has a surface of this sort, so it's unchecked."], "members": [{"member": "a rearranged form of bare monoclinic HfO₂(001): Hf from atom 84, with 5 bonds to O", "note": "HfO₂ leaves. Its own record lists doubts.", "r²SCAN": 14.4}, {"member": "a rearranged form of bare monoclinic HfO₂(001): O from atom 92, with 2 bonds to Hf", "r²SCAN": 10.2}, {"member": "a rearranged form of bare monoclinic ZrO₂(001): O from atom 57, with 2 bonds to Zr", "r²SCAN": 9.99}, {"member": "a rearranged form of bare monoclinic ZrO₂(001): Zr from atom 49, with 5 bonds to O", "note": "ZrO₂ leaves. Its own record lists doubts.", "r²SCAN": 12.2}, {"member": "a rearranged form of bare β-Ga₂O₃(010): Ga from atom 68, with 4 bonds to O", "note": "Its own record lists doubts.", "r²SCAN": 13.9}, {"member": "a rearranged form of bare β-Ga₂O₃(010): O from atom 79, with 2 bonds to Ga", "r²SCAN": 8.06}, {"member": "bare Cu₂O(111): Cu from atom 76, with 1 bond to O", "note": "Its own record lists doubts.", "r²SCAN": 4.35}, {"member": "bare Cu₂O(111): O from atom 92, with 3 bonds to Cu", "r²SCAN": 7.01}, {"member": "bare MgO(100): Mg from atom 64, with 5 bonds to O", "r²SCAN": 12.3, "PBEsol": 11.7, "RPBE": 10.8}, {"member": "bare MgO(100): O from atom 80, with 5 bonds to Mg", "r²SCAN": 11.1}, {"member": "bare NiO(100): Ni from atom 64, with 5 bonds to O", "note": "Its own record lists doubts.", "r²SCAN": 8.56}, {"member": "bare NiO(100): O from atom 80, with 5 bonds to Ni", "r²SCAN": 7.27}, {"member": "bare amorphous Al₂O₃: Al from atom 87, with 3 bonds to O", "note": "AlO leaves.", "r²SCAN": 14.1}, {"member": "bare amorphous Al₂O₃: O from atom 70, with 2 bonds to Al", "note": "After a weaker kick it comes back while moving fast sideways, and might then bounce off.", "r²SCAN": 11.0}, {"member": "bare amorphous HfO₂: Hf from atom 83, with 5 bonds to O", "note": "HfO₂ leaves. After a weaker kick it comes back while moving fast sideways, and might then bounce off. Its own record lists doubts.", "r²SCAN": 19.0}, {"member": "bare amorphous HfO₂: O from atom 71, with 2 bonds to Hf", "r²SCAN": 10.2}, {"member": "bare amorphous InGaZnO₄: Ga from atom 80, with 4 bonds to O", "note": "It probably has to squeeze past another atom.", "r²SCAN": 14.7, "PBEsol": 14.6, "RPBE": 12.6}, {"member": "bare amorphous InGaZnO₄: In from atom 62, with 4 bonds to O", "note": "It probably has to squeeze past another atom.", "r²SCAN": 13.8}, {"member": "bare amorphous InGaZnO₄: O from atom 81, with 2 bonds to Ga and In", "r²SCAN": 5.86}, {"member": "bare amorphous InGaZnO₄: Zn from atom 72, with 3 bonds to O", "r²SCAN": 11.3}, {"member": "bare anatase TiO₂(001): O from atom 99, with 2 bonds to Ti", "r²SCAN": 9.92}, {"member": "bare anatase TiO₂(001): Ti from atom 90, with 5 bonds to O", "note": "TiO leaves. After a weaker kick it comes back while moving fast sideways, and might then bounce off.", "r²SCAN": 21.3}, {"member": "bare anatase TiO₂(101): O from atom 138, with 2 bonds to Ti", "r²SCAN": 9.69}, {"member": "bare anatase TiO₂(101): Ti from atom 132, with 5 bonds to O", "note": "TiO leaves.", "r²SCAN": 22.8}, {"member": "bare bixbyite In₂O₃(111): In from atom 103, with 5 bonds to O", "note": "Its own record lists doubts.", "r²SCAN": 15.3}, {"member": "bare bixbyite In₂O₃(111): O from atom 117, with 3 bonds to In", "note": "Its own record lists doubts.", "r²SCAN": 6.38}, {"member": "bare bixbyite Y₂O₃(111): O from atom 117, with 3 bonds to Y", "r²SCAN": 9.89}, {"member": "bare bixbyite Y₂O₃(111): Y from atom 103, with 5 bonds to O", "note": "The search was stopped unfinished, for want of computing time. A kick of 24.09 eV took the Y off, as YO₂. One of 21.64 eV didn't."}, {"member": "bare hexagonal La₂O₃(0001): La from atom 72, with 6 bonds to O", "note": "The search was stopped unfinished, for want of computing time. A kick of 23.95 eV took the La off, as LaO₃. One of 21.77 eV didn't."}, {"member": "bare hexagonal La₂O₃(0001): O from atom 81, with 3 bonds to La", "note": "Its own record lists doubts.", "r²SCAN": 10.1}, {"member": "bare monoclinic HfO₂(-111): Hf from atom 96, with 6 bonds to O", "note": "HfO₂ leaves. Its own record lists doubts.", "r²SCAN": 16.9}, {"member": "bare monoclinic HfO₂(-111): O from atom 105, with 2 bonds to Hf", "r²SCAN": 10.7}, {"member": "bare monoclinic WO₃(001): O from atom 126, with 1 bond to W", "r²SCAN": 8.08}, {"member": "bare monoclinic WO₃(001): WO from atom 114, with 5 bonds to O", "note": "WO₃ leaves. Its own record lists doubts.", "r²SCAN": 13.2}, {"member": "bare monoclinic ZrO₂(-111): O from atom 105, with 2 bonds to Zr", "note": "Its own record lists doubts.", "r²SCAN": 10.3}, {"member": "bare monoclinic ZrO₂(-111): Zr from atom 96, with 6 bonds to O", "note": "ZrO₂ leaves. Its own record lists doubts.", "r²SCAN": 17.7}, {"member": "bare rutile GeO₂(110): Ge from atom 114, with 5 bonds to O", "r²SCAN": 15.4}, {"member": "bare rutile GeO₂(110): O from atom 138, with 2 bonds to Ge", "r²SCAN": 7.09}, {"member": "bare rutile SnO₂(110): O from atom 138, with 2 bonds to Sn", "note": "Its own record lists doubts.", "r²SCAN": 5.91}, {"member": "bare rutile SnO₂(110): Sn from atom 114, with 5 bonds to O", "r²SCAN": 15.4}, {"member": "bare rutile TiO₂(110): O from atom 120, with 2 bonds to Ti", "r²SCAN": 8.65}, {"member": "bare rutile TiO₂(110): Ti from atom 96, with 5 bonds to O", "r²SCAN": 26.6}, {"member": "bare tetragonal SrTiO₃(001), SrO-ended: O from atom 88, with 5 bonds to Sr and Ti", "note": "Its own record lists doubts.", "r²SCAN": 9.59}, {"member": "bare tetragonal SrTiO₃(001), SrO-ended: Sr from atom 80, with 8 bonds to O", "r²SCAN": 11.4}, {"member": "bare tetragonal SrTiO₃(001), TiO₂-ended: O from atom 88, with 4 bonds to Sr and Ti", "r²SCAN": 9.96}, {"member": "bare tetragonal SrTiO₃(001), TiO₂-ended: Sr from atom 64, with 12 bonds to O", "note": "It probably has to squeeze past another atom.", "r²SCAN": 21.2}, {"member": "bare tetragonal SrTiO₃(001), TiO₂-ended: Ti from atom 80, with 5 bonds to O", "note": "TiO₂ leaves. Its own record lists doubts.", "r²SCAN": 16.2}, {"member": "bare wurtzite ZnO(10-10): O from atom 120, with 3 bonds to Zn", "r²SCAN": 6.89}, {"member": "bare wurtzite ZnO(10-10): Zn from atom 112, with 3 bonds to O", "r²SCAN": 9.59}, {"member": "bare α-Al₂O₃(0001): Al from atom 133, with 3 bonds to O", "note": "Its own record lists doubts.", "r²SCAN": 16.9}, {"member": "bare α-Al₂O₃(0001): O from atom 112, with 3 bonds to Al", "note": "After a weaker kick it comes back while moving fast sideways, and might then bounce off.", "r²SCAN": 13.8}, {"member": "bare α-Al₂O₃(1-102): Al from atom 130, with 5 bonds to O", "note": "Its own record lists doubts.", "r²SCAN": 19.6}, {"member": "bare α-Al₂O₃(1-102): O from atom 143, with 3 bonds to Al", "r²SCAN": 11.5}, {"member": "bare α-MoO₃(010): MoO from atom 54, with 5 bonds to O", "note": "MoO₂ leaves. Its own record lists doubts.", "r²SCAN": 22.1}, {"member": "bare α-MoO₃(010): O from atom 63, with 1 bond to Mo", "note": "Its own record lists doubts.", "r²SCAN": 7.25}], "agreement": {"margin": 0.3, "all methods": {"on_each_member's_sign": {"agree": 2, "disagree": 0}, "on_each_pair's_order": {"agree": 1, "disagree": 0}}, "PBEsol against r²SCAN": {"on_each_member's_sign": {"agree": 2, "disagree": 0}, "on_each_pair's_order": {"agree": 1, "disagree": 0}, "mean_difference": -0.35, "mean_absolute_difference_as_percent_of_the_mean_size": 2.6, "mean_absolute_difference_in_changes_between_members_as_percent_of_their_mean_size": 20.8}, "RPBE against r²SCAN": {"on_each_member's_sign": {"agree": 2, "disagree": 0}, "on_each_pair's_order": {"agree": 1, "disagree": 0}, "mean_difference": -1.8, "mean_absolute_difference_as_percent_of_the_mean_size": 13.3, "mean_absolute_difference_in_changes_between_members_as_percent_of_their_mean_size": 25.0}}}, {"quantity": "the frozen removal energy, in eV", "methods_and_checks": ["In VASP, on few k-points. The energy to take the kicked atoms far away with every atom frozen, theirs and the slab's, as single points on the r²SCAN structure. The slab and the free atoms are each neutral, and each the lowest that a few starting spins led to. The other methods start from r²SCAN's electronic states, and only rVV10 has long-range dispersion. Nothing relaxes, so it's more than a desorption energy. It can't be measured."], "members": [{"member": "a rearranged form of bare monoclinic HfO₂(001): Hf from atom 84, with 5 bonds to O", "note": "Its own record lists doubts.", "r²SCAN": 23.26, "r²SCAN+rVV10": 23.56, "PBEsol": 23.49, "RPBE": 21.19, "HSE06": 23.26}, {"member": "a rearranged form of bare monoclinic HfO₂(001): O from atom 92, with 2 bonds to Hf", "r²SCAN": 9.71, "r²SCAN+rVV10": 9.76, "PBEsol": 10.01, "RPBE": 9.1, "HSE06": 9.38}, {"member": "a rearranged form of bare monoclinic ZrO₂(001): O from atom 57, with 2 bonds to Zr", "r²SCAN": 9.36, "r²SCAN+rVV10": 9.42, "PBEsol": 9.79, "RPBE": 8.91, "HSE06": 9.13}, {"member": "a rearranged form of bare monoclinic ZrO₂(001): Zr from atom 49, with 5 bonds to O", "note": "Its own record lists doubts.", "r²SCAN": 22.19, "r²SCAN+rVV10": 22.49, "PBEsol": 22.93, "RPBE": 20.68, "HSE06": 22.53}, {"member": "a rearranged form of bare β-Ga₂O₃(010): Ga from atom 68, with 4 bonds to O", "note": "Its own record lists doubts.", "r²SCAN": 11.19, "r²SCAN+rVV10": 11.38, "PBEsol": 11.76, "RPBE": 9.94, "HSE06": 11.26}, {"member": "a rearranged form of bare β-Ga₂O₃(010): O from atom 79, with 2 bonds to Ga", "r²SCAN": 6.33, "r²SCAN+rVV10": 6.38, "PBEsol": 6.65, "RPBE": 5.84, "HSE06": 6.22}, {"member": "bare Cu₂O(111): Cu from atom 76, with 1 bond to O", "note": "Its own record lists doubts.", "r²SCAN": 3.72, "r²SCAN+rVV10": 3.97, "PBEsol": 3.8, "RPBE": 2.44, "HSE06": 3.52}, {"member": "bare Cu₂O(111): O from atom 92, with 3 bonds to Cu", "r²SCAN": 6.65, "r²SCAN+rVV10": 6.74, "PBEsol": 7.13, "RPBE": 5.89, "HSE06": 6.21}, {"member": "bare MgO(100): Mg from atom 64, with 5 bonds to O", "r²SCAN": 11.17, "r²SCAN+rVV10": 11.31, "PBEsol": 10.57, "RPBE": 9.47, "HSE06": 11.43}, {"member": "bare MgO(100): O from atom 80, with 5 bonds to Mg", "r²SCAN": 9.51, "r²SCAN+rVV10": 9.58, "PBEsol": 9.54, "RPBE": 8.68, "HSE06": 9.02}, {"member": "bare NiO(100): Ni from atom 64, with 5 bonds to O", "note": "Its own record lists doubts.", "r²SCAN": 8.05, "r²SCAN+rVV10": 8.3, "PBEsol": 6.49, "RPBE": 5.12, "HSE06": 9.24}, {"member": "bare NiO(100): O from atom 80, with 5 bonds to Ni", "r²SCAN": 6.92, "r²SCAN+rVV10": 7.05, "PBEsol": 6.24, "RPBE": 5.29, "HSE06": 6.96}, {"member": "bare amorphous Al₂O₃: Al from atom 87, with 3 bonds to O", "r²SCAN": 14.93, "r²SCAN+rVV10": 15.07, "PBEsol": 15.0, "RPBE": 13.5, "HSE06": 14.93}, {"member": "bare amorphous Al₂O₃: O from atom 70, with 2 bonds to Al", "r²SCAN": 8.59, "r²SCAN+rVV10": 8.64, "PBEsol": 8.73, "RPBE": 7.95, "HSE06": 8.22}, {"member": "bare amorphous HfO₂: Hf from atom 83, with 5 bonds to O", "note": "Its own record lists doubts.", "r²SCAN": 23.36, "r²SCAN+rVV10": 23.67, "PBEsol": 23.52, "RPBE": 21.24, "HSE06": 23.29}, {"member": "bare amorphous HfO₂: O from atom 71, with 2 bonds to Hf", "r²SCAN": 9.57, "r²SCAN+rVV10": 9.62, "PBEsol": 9.9, "RPBE": 9.02, "HSE06": 9.27}, {"member": "bare amorphous InGaZnO₄: Ga from atom 80, with 4 bonds to O", "r²SCAN": 11.96, "r²SCAN+rVV10": 12.16, "PBEsol": 12.07, "RPBE": 10.29, "HSE06": 12.18}, {"member": "bare amorphous InGaZnO₄: In from atom 62, with 4 bonds to O", "r²SCAN": 10.32, "r²SCAN+rVV10": 10.56, "PBEsol": 10.94, "RPBE": 9.07, "HSE06": 10.08}, {"member": "bare amorphous InGaZnO₄: O from atom 81, with 2 bonds to Ga and In", "r²SCAN": 5.57, "r²SCAN+rVV10": 5.62, "PBEsol": 5.91, "RPBE": 5.13, "HSE06": 5.41}, {"member": "bare amorphous InGaZnO₄: Zn from atom 72, with 3 bonds to O", "r²SCAN": 6.97, "r²SCAN+rVV10": 7.17, "PBEsol": 6.81, "RPBE": 5.42, "HSE06": 6.95}, {"member": "bare anatase TiO₂(001): O from atom 99, with 2 bonds to Ti", "r²SCAN": 8.67, "r²SCAN+rVV10": 8.76, "PBEsol": 9.05, "RPBE": 8.22, "HSE06": 8.13}, {"member": "bare anatase TiO₂(001): Ti from atom 90, with 5 bonds to O", "r²SCAN": 20.75, "r²SCAN+rVV10": 20.98, "PBEsol": 21.41, "RPBE": 19.41, "HSE06": 20.64}, {"member": "bare anatase TiO₂(101): O from atom 138, with 2 bonds to Ti", "r²SCAN": 8.51, "r²SCAN+rVV10": 8.6, "PBEsol": 8.99, "RPBE": 8.06, "HSE06": 8.02}, {"member": "bare anatase TiO₂(101): Ti from atom 132, with 5 bonds to O", "r²SCAN": 21.23, "r²SCAN+rVV10": 21.47, "PBEsol": 21.92, "RPBE": 19.85, "HSE06": 21.1}, {"member": "bare bixbyite In₂O₃(111): In from atom 103, with 5 bonds to O", "note": "Its own record lists doubts.", "r²SCAN": 11.93, "r²SCAN+rVV10": 12.22, "PBEsol": 11.97, "RPBE": 10.14, "HSE06": 11.83}, {"member": "bare bixbyite In₂O₃(111): O from atom 117, with 3 bonds to In", "note": "Its own record lists doubts.", "r²SCAN": 5.96, "r²SCAN+rVV10": 6.03, "PBEsol": 6.04, "RPBE": 5.28, "HSE06": 5.8}, {"member": "bare bixbyite Y₂O₃(111): O from atom 117, with 3 bonds to Y", "r²SCAN": 9.56, "r²SCAN+rVV10": 9.62, "PBEsol": 9.88, "RPBE": 9.03, "HSE06": 9.27}, {"member": "bare bixbyite Y₂O₃(111): Y from atom 103, with 5 bonds to O", "r²SCAN": 18.94, "r²SCAN+rVV10": 19.21, "PBEsol": 19.15, "RPBE": 17.2, "HSE06": 18.86}, {"member": "bare hexagonal La₂O₃(0001): La from atom 72, with 6 bonds to O", "r²SCAN": 17.92, "r²SCAN+rVV10": 18.28, "PBEsol": 18.41, "RPBE": 16.24, "HSE06": 17.97}, {"member": "bare hexagonal La₂O₃(0001): O from atom 81, with 3 bonds to La", "note": "Its own record lists doubts.", "r²SCAN": 9.69, "r²SCAN+rVV10": 9.95, "PBEsol": 10.26, "RPBE": 9.39, "HSE06": 9.52}, {"member": "bare monoclinic HfO₂(-111): Hf from atom 96, with 6 bonds to O", "note": "Its own record lists doubts.", "r²SCAN": 24.62, "r²SCAN+rVV10": 24.94, "PBEsol": 24.7, "RPBE": 22.29, "HSE06": 24.69}, {"member": "bare monoclinic HfO₂(-111): O from atom 105, with 2 bonds to Hf", "r²SCAN": 9.85, "r²SCAN+rVV10": 9.91, "PBEsol": 10.19, "RPBE": 9.26, "HSE06": 9.53}, {"member": "bare monoclinic WO₃(001): O from atom 126, with 1 bond to W", "r²SCAN": 7.83, "r²SCAN+rVV10": 7.89, "PBEsol": 8.37, "RPBE": 7.54, "HSE06": 7.54}, {"member": "bare monoclinic WO₃(001): WO from atom 114, with 5 bonds to O", "note": "Its own record lists doubts.", "r²SCAN": 19.54, "r²SCAN+rVV10": 19.85, "PBEsol": 19.76, "RPBE": 17.48, "HSE06": 19.46}, {"member": "bare monoclinic ZrO₂(-111): O from atom 105, with 2 bonds to Zr", "note": "Its own record lists doubts.", "r²SCAN": 9.42, "r²SCAN+rVV10": 9.51, "PBEsol": 9.85, "RPBE": 8.94, "HSE06": 9.18}, {"member": "bare monoclinic ZrO₂(-111): Zr from atom 96, with 6 bonds to O", "note": "Its own record lists doubts.", "r²SCAN": 23.54, "r²SCAN+rVV10": 23.86, "PBEsol": 24.06, "RPBE": 21.76, "HSE06": 23.94}, {"member": "bare rutile GeO₂(110): Ge from atom 114, with 5 bonds to O", "r²SCAN": 15.12, "r²SCAN+rVV10": 15.36, "PBEsol": 14.64, "RPBE": 12.63, "HSE06": 15.85}, {"member": "bare rutile GeO₂(110): O from atom 138, with 2 bonds to Ge", "r²SCAN": 6.5, "r²SCAN+rVV10": 6.58, "PBEsol": 6.6, "RPBE": 5.72, "HSE06": 6.32}, {"member": "bare rutile SnO₂(110): O from atom 138, with 2 bonds to Sn", "note": "Its own record lists doubts.", "r²SCAN": 5.53, "r²SCAN+rVV10": 5.6, "PBEsol": 5.63, "RPBE": 4.88, "HSE06": 5.29}, {"member": "bare rutile SnO₂(110): Sn from atom 114, with 5 bonds to O", "r²SCAN": 14.9, "r²SCAN+rVV10": 15.23, "PBEsol": 14.51, "RPBE": 12.48, "HSE06": 15.48}, {"member": "bare rutile TiO₂(110): O from atom 120, with 2 bonds to Ti", "r²SCAN": 8.17, "r²SCAN+rVV10": 8.27, "PBEsol": 8.54, "RPBE": 7.58, "HSE06": 8.02}, {"member": "bare rutile TiO₂(110): Ti from atom 96, with 5 bonds to O", "r²SCAN": 20.88, "r²SCAN+rVV10": 21.15, "PBEsol": 21.26, "RPBE": 19.14, "HSE06": 20.89}, {"member": "bare tetragonal SrTiO₃(001), SrO-ended: O from atom 88, with 5 bonds to Sr and Ti", "note": "Its own record lists doubts.", "r²SCAN": 8.69, "r²SCAN+rVV10": 8.76, "PBEsol": 8.88, "RPBE": 8.07, "HSE06": 8.3}, {"member": "bare tetragonal SrTiO₃(001), SrO-ended: Sr from atom 80, with 8 bonds to O", "r²SCAN": 11.04, "r²SCAN+rVV10": 11.33, "PBEsol": 10.41, "RPBE": 9.1, "HSE06": 11.2}, {"member": "bare tetragonal SrTiO₃(001), TiO₂-ended: O from atom 88, with 4 bonds to Sr and Ti", "r²SCAN": 8.81, "r²SCAN+rVV10": 8.91, "PBEsol": 9.06, "RPBE": 8.08, "HSE06": 8.45}, {"member": "bare tetragonal SrTiO₃(001), TiO₂-ended: Sr from atom 64, with 12 bonds to O", "r²SCAN": 10.95, "r²SCAN+rVV10": 11.31, "PBEsol": 10.16, "RPBE": 8.59, "HSE06": 11.51}, {"member": "bare tetragonal SrTiO₃(001), TiO₂-ended: Ti from atom 80, with 5 bonds to O", "note": "Its own record lists doubts.", "r²SCAN": 20.19, "r²SCAN+rVV10": 20.43, "PBEsol": 20.7, "RPBE": 18.67, "HSE06": 20.18}, {"member": "bare wurtzite ZnO(10-10): O from atom 120, with 3 bonds to Zn", "r²SCAN": 6.25, "r²SCAN+rVV10": 6.32, "PBEsol": 6.48, "RPBE": 5.47, "HSE06": 6.0}, {"member": "bare wurtzite ZnO(10-10): Zn from atom 112, with 3 bonds to O", "r²SCAN": 6.45, "r²SCAN+rVV10": 6.67, "PBEsol": 6.28, "RPBE": 4.79, "HSE06": 6.75}, {"member": "bare α-Al₂O₃(0001): Al from atom 133, with 3 bonds to O", "note": "Its own record lists doubts.", "r²SCAN": 14.37, "r²SCAN+rVV10": 14.54, "PBEsol": 14.7, "RPBE": 13.05, "HSE06": 14.15}, {"member": "bare α-Al₂O₃(0001): O from atom 112, with 3 bonds to Al", "r²SCAN": 9.41, "r²SCAN+rVV10": 9.49, "PBEsol": 9.47, "RPBE": 8.45, "HSE06": 8.97}, {"member": "bare α-Al₂O₃(1-102): Al from atom 130, with 5 bonds to O", "note": "Its own record lists doubts.", "r²SCAN": 15.87, "r²SCAN+rVV10": 16.04, "PBEsol": 15.67, "RPBE": 14.09, "HSE06": 16.03}, {"member": "bare α-Al₂O₃(1-102): O from atom 143, with 3 bonds to Al", "r²SCAN": 9.54, "r²SCAN+rVV10": 9.62, "PBEsol": 9.64, "RPBE": 8.68, "HSE06": 9.17}, {"member": "bare α-MoO₃(010): MoO from atom 54, with 5 bonds to O", "note": "Its own record lists doubts.", "r²SCAN": 17.08, "r²SCAN+rVV10": 17.42, "PBEsol": 18.02, "RPBE": 15.71, "HSE06": 16.36}, {"member": "bare α-MoO₃(010): O from atom 63, with 1 bond to Mo", "note": "Its own record lists doubts.", "r²SCAN": 6.81, "r²SCAN+rVV10": 6.88, "PBEsol": 7.63, "RPBE": 6.77, "HSE06": 6.23}], "agreement": {"margin": 0.1, "all methods": {"on_each_member's_sign": {"agree": 55, "disagree": 0}, "on_each_pair's_order": {"agree": 1365, "disagree": 66, "too_close_to_tell": 54}}, "r²SCAN+rVV10 against r²SCAN": {"on_each_member's_sign": {"agree": 55, "disagree": 0}, "on_each_pair's_order": {"agree": 1453, "disagree": 0, "too_close_to_tell": 32}, "mean_difference": 0.174, "mean_absolute_difference_as_percent_of_the_mean_size": 1.4, "mean_absolute_difference_in_changes_between_members_as_percent_of_their_mean_size": 1.9}, "PBEsol against r²SCAN": {"on_each_member's_sign": {"agree": 55, "disagree": 0}, "on_each_pair's_order": {"agree": 1422, "disagree": 25, "too_close_to_tell": 38}, "mean_difference": 0.177, "mean_absolute_difference_as_percent_of_the_mean_size": 3.2, "mean_absolute_difference_in_changes_between_members_as_percent_of_their_mean_size": 7.3}, "RPBE against r²SCAN": {"on_each_member's_sign": {"agree": 55, "disagree": 0}, "on_each_pair's_order": {"agree": 1393, "disagree": 44, "too_close_to_tell": 48}, "mean_difference": -1.23, "mean_absolute_difference_as_percent_of_the_mean_size": 10.2, "mean_absolute_difference_in_changes_between_members_as_percent_of_their_mean_size": 12.4}, "HSE06 against r²SCAN": {"on_each_member's_sign": {"agree": 55, "disagree": 0}, "on_each_pair's_order": {"agree": 1429, "disagree": 14, "too_close_to_tell": 42}, "mean_difference": -0.086, "mean_absolute_difference_as_percent_of_the_mean_size": 2.3, "mean_absolute_difference_in_changes_between_members_as_percent_of_their_mean_size": 5.8}}}]}